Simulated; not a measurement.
{"formula": "CsFe2F6", "space_group": "C2/m", "property": "a calculation that gave no result", "of": {"calculation": "magnetocrystalline anisotropy", "settings": {"functional": "r2SCAN", "self-consistent": false}}, "method": {"name": "magnetocrystalline anisotropy, for the crystal as relaxed in r²SCAN+U (U = 2.5 eV on Fe)", "program": "dft"}, "notes": ["The remaining notes are on the crystal's structure and ground state.", "A real form can lie above another if it is made at high pressure or temperature. DFT can also misrank two forms, as r²SCAN puts rutile above anatase, and hcp Co above bcc.", "r²SCAN+U can choose the wrong magnetic order, or give one to a crystal that really has none.", "With a U, an order of the d orbitals can distort a crystal far more than it really does."], "caution": "The crystal's structure or ground state is in some doubt; see the notes after the results.", "structure": {"cell": {"a": 12.673, "b": 7.46, "c": 7.416, "beta": 124.39}, "sites": [["Cs", "4i", 0.3774, 0, 0.6297], ["Fe", "2a", 0, 0, 0], ["Fe", "2c", 0, 0, 0.5], ["Fe", "4e", 0.25, 0.25, 0], ["F", "4i", 0.0753, 0, 0.3357], ["F", "4i", 0.3151, 0, 0.0705], ["F", "8j", 0.1193, 0.1883, 0.6817], ["F", "8j", 0.127, 0.2027, 0.0737]], "relaxed_in": "r²SCAN+U (U = 2.5 eV on Fe)", "starting_structure": "a measured one from the Crystallography Open Database"}, "ground_state": {"method": "r²SCAN+U", "program": "dft", "energy_above_hull_meV_per_atom": 11, "magnetic_order": "ferrimagnetic", "kind_of_order_is_decided_in_this_method": false}, "notes_on_the_results": {"notes": ["The anisotropy is not settled, since the spins' response to spin–orbit coupling comes out unstable. An unstable response may be the method's fault, or the calculated collinear order may be no minimum.", "The remaining notes are on the crystal's structure and ground state.", "The crystal's relaxation began in space group Fd-3m with 18 atoms in the primitive cell, and didn't keep that symmetry.", "The crystal lies 11 meV per atom above another structure of this formula, a measured one (COD 1529267) in space group Pnma.", "The crystal comes out as a metal with its U, which suits insulators: a U favours moments, and an order of charges or orbitals that would open a gap can be missed."]}, "run_times": {"this_calculation": ["r²SCAN single point with force-theorem magnetic anisotropy, stopped by an error, 3 runs (18 atoms, 5×5×5 k-mesh, spin-polarised): 93 s to 5.0 min each on 16 vCPUs (AMD EPYC), summing to 9.9 min."]}}